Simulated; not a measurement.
{"formula": "AgCuAs2O6", "space_group": "C2/c", "property": "relaxed structure and formation energy", "method": {"name": "r²SCAN", "program": "dft", "known_error": "On oxides and halides in our tests, it missed measured formation enthalpies by 0.07 eV per atom and volumes by 1% on average. Its competing phases and elements may have used any of our builds. Put on one zero, their energies agreed within 0.13 meV per atom in nine of ten, but about one magnetic run in fifty ended in another state."}, "notes": ["A learned potential took the relaxation's first steps, and DFT finished it. No distortion of lower symmetry was looked for, except any that an order of spins or orbitals brings, so the crystal may be unstable against one.", "The hull is built from a list of measured and predicted phases of these elements, in the same method. Most of those were relaxed by a learned potential and then loosely by DFT, which in a few left the potential's cell as it was.", "In our tests the cohesive energies of 22 transition metals missed by 0.4 eV per atom on average, and a compound carries its elements' errors in proportion.", "A label such as O1 counts that element's sites, in the structure's order.", "The formation energy is relative to fcc Ag, fcc Cu, black As (not its usual form) and O₂ molecules.", "Our list of phases has no other structure of this formula, so none was compared.", "r²SCAN binds monovalent Cu in oxides too weakly against divalent Cu and the metal, by about 0.1 eV for each Cu atom in our test against measurement. So it makes Cu₂O unstable against CuO and Cu, though the real one is stable.", "r²SCAN puts Cu's and Ag's filled d levels too high, so such a compound's gap is typically 0.8 to 1.5 eV too narrow, and can close."], "caution": "Some of these results are doubtful; see the notes after them.", "structure": {"cell": {"a": 10.716, "b": 10.468, "c": 5.182, "beta": 106.85}, "sites": [["Ag", "4e", 0, 0.0991, 0.25], ["Cu", "4e", 0, 0.7402, 0.25], ["As", "8f", 0.2007, 0.4125, 0.2078], ["O", "8f", 0.1198, 0.2787, 0.0983], ["O", "8f", 0.1382, 0.0901, 0.6966], ["O", "8f", 0.1404, 0.4618, 0.4753]], "relaxed_in": "r²SCAN", "before_relaxation": {"source": "a calculated one from the Alexandria database", "space_group": "C2/c", "cell": {"a": 10.968, "b": 10.6, "c": 5.358, "beta": 108.43}, "sites": [["Ag", "4e", 0, 0.0983, 0.25], ["Cu", "4e", 0, 0.7424, 0.25], ["As", "8f", 0.2032, 0.4118, 0.2097], ["O", "8f", 0.1184, 0.2781, 0.096], ["O", "8f", 0.1339, 0.0961, 0.6885], ["O", "8f", 0.1448, 0.4608, 0.4754]]}}, "values": {"formation_energy_eV_per_atom": -0.95, "energy_above_hull_meV_per_atom": 97, "cohesive_energy_eV_per_atom": 3.9, "band_gap_eV": 0.35, "gap_is_direct": true, "least_direct_gap_eV": 0.35, "density_g_per_cm3": 4.98, "volume_Å3_per_atom": 13.91, "magnetic_order": "none", "dimensions_of_bonding": 3, "is_polar": false, "nearest_neighbours_Å": {"As–O": 1.65, "Cu–O": 1.9, "Ag–O": 2.36}, "neighbours": {"Ag": "6 O (2 at 2.36, 2 at 2.53 and 2 at 2.54 Å) [AgO₆ octahedron, angles 77 to 100°]", "Cu": "4 O (2 at 1.90 and 2 at 2.38 Å, the nearest two 168° apart) [CuO₄, with angles of 83, 85, 104 and 168°]", "As": "4 O (1 at 1.65, 1 at 1.66 and 2 at 1.77 Å) [AsO₄ tetrahedron, angles 100 to 119°]", "O1": "1 As at 1.66 Å, 1 Cu at 1.90 Å (As–O–Cu 124°) and 1 Ag at 2.53 Å", "O2": "1 As at 1.65 Å, 2 Ag at 2.36 and 2.54 Å and 1 Cu at 2.38 Å", "O3": "2 As at 1.77 Å (127° apart)"}, "shortest_distances_of_other_pairs_Å": {"Ag–Cu": 3.09, "Ag–Ag": 3.32}, "lowest_mixture_of_other_formulas": [{"formula": "AgCu4(AsO4)3", "space_group": "C2/c", "share_of_atoms": 0.5, "formation_energy_eV_per_atom": -1.038, "structure_is_from": "the Materials Project"}, {"formula": "AgAsO3", "space_group": "R-3", "share_of_atoms": 0.375, "formation_energy_eV_per_atom": -0.987, "structure_is_from": "the Materials Project"}, {"formula": "As2O3", "space_group": "P2_1/c", "share_of_atoms": 0.125, "formation_energy_eV_per_atom": -1.265, "structure_is_from": "the Materials Project"}], "energy_above_that_mixture_meV_per_atom": 97}, "notes_on_the_results": {"notes": ["With a gap as narrow as this crystal's, r²SCAN can put the wrong valley lowest, as it does in Ge.", "In a separate calculation of its elastic constants at 0 K, a strain lowered the structure's energy, so it came out mechanically unstable. These values are for it undistorted.", "Through its 6 O, Ag shares edges with 2 Ag and 3 Cu, and corners with 6 As. Through its 4 O, Cu shares edges with 3 Ag, and corners with 4 As. Through its 4 O, As shares corners with 3 Ag, 2 Cu and 2 As (As–O–As 127°).", "No lower state came from starting with parallel or opposed spins.", "The band gap is direct, at Γ."]}, "run_times": {"relaxation_and_ground_state": ["The learned potential PET-MAD, first guess at the structure, which DFT may not use (20 atoms): 12 s on 4 vCPUs (Intel Xeon).", "r²SCAN single point, 2 runs (20 atoms): 16 s (75 k-points, light settings) and 25 s (36 k-points, spin-polarised) on 4 vCPUs (AMD EPYC).", "r²SCAN single point, 4 runs (20 atoms): from 9 s (75 k-points, spin-polarised, light settings) to 15 s (192 k-points) on 16 vCPUs (AMD EPYC), summing to 49 s.", "r²SCAN relaxation (20 atoms, 75 k-points, 8 steps): 18 s on 16 vCPUs (AMD EPYC).", "r²SCAN single point with band energies, 2 runs (20 atoms, 90 k-points): 10 s (bands at 16 k-points) and 19 s (bands at 156 k-points) on 16 vCPUs (AMD EPYC).", "Together these used 29 vCPU-minutes."]}}